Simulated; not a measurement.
{"formula": "V4Ru3Rh", "space_group": "P4/mmm", "property": "magnetocrystalline anisotropy and orbital moments", "method": {"name": "r²SCAN with spin–orbit coupling, in the projected form, by second variation, summed by tetrahedra", "program": "dft", "known_error": "On 20 ferromagnetic metals in our tests, given their measured structures and orders, it had the measured easy direction for 16 and the anisotropy constant within a factor of two for 10, but another order can reverse its sign. r²SCAN has no unique form for spins that can tilt. On 60 random magnets with small cells, in the DFT code but with smearing, older PAW data and coarser k-meshes, the spin–orbit part in its multicollinear form, which we trust less, differed from the projected form's by a median of 21%, and had the other sign for 6. In the projected form, second variation came within 10% of self-consistent runs for 56 of the 58 of those that had both."}, "notes": ["The anisotropy is for 0 K, and includes the dipolar energy. We haven't tested the orbital moments against measurements.", "The remaining notes are on the crystal's structure and ground state.", "r²SCAN can give a metal moments that are too large, or that the real one lacks, and can choose the wrong order."], "values": {"anisotropy_constant_MJ_per_m3": 0.27, "anisotropy_energy_meV_per_magnetic_atom": 0.045, "easy_axis": "c", "direction_is_clear_of_the_k_point_error": true, "orbital_moments_μB": {"spins along c": {"V1": 0.008, "V2": 0.007, "Ru2": 0.002}, "spins along a": {"V1": 0.002, "V2": -0.004, "Ru2": 0.001}}}, "structure": {"cell": {"a": 2.892, "c": 12.972}, "sites": [["V", "2g", 0, 0, 0.1218], ["V", "2g", 0, 0, 0.3679], ["Ru", "1c", 0.5, 0.5, 0], ["Ru", "2h", 0.5, 0.5, 0.2406], ["Rh", "1d", 0.5, 0.5, 0.5]], "relaxed_in": "r²SCAN", "starting_structure": "a calculated one from the Alexandria database"}, "ground_state": {"method": "r²SCAN", "program": "dft", "energy_above_hull_meV_per_atom": 69, "magnetic_order": "antiferromagnetic"}, "notes_on_the_results": {"notes": ["In the calculated order, spins are parallel out to 2.89 Å, and opposed in all of the V1–V1 pairs at 3.16 Å and in all of the V1–V2 pairs at 3.19 Å. An element's sites are numbered as they come in the structure. The real crystal's pattern can be another.", "Spin–orbit coupling is added to the collinear state by second variation. In r²SCAN the spin moments within atomic spheres are V1 ±0.66, V2 ±1.06, Ru2 ±0.04 μB.", "The easy axis is c. Spins at right angles to it, along a, cost 0.045 meV per magnetic atom more, so K = 0.269 MJ/m³, to within about 0.036 from the k-points and how they are summed.", "In meV per magnetic atom, the energy along a less that along c is made of +0.058 from spin–orbit coupling in second variation with smearing, +0.003 from removing the smearing and −0.015 from the dipolar fields between the atoms (without a sample's shape). Half the change in each element's spin–orbit energy is V −0.018, Ru +0.028, Rh +0.046. That splits what two elements cause together equally between them, and would add up to the first part if second order were exact.", "Orbital moments are means over a site's atoms, projected on orthogonalised (Löwdin) atomic orbitals, in second variation, and positive where parallel to the atom's spin.", "The dipolar part is summed over the spin density of the run without spin–orbit coupling. It leaves out each atom's field on itself, taking an atom to be all the points that lie nearest to it.", "In its projected form, r²SCAN sees the spin density only along the direction that is being tested, so a tilt of the spins away from that direction has no exchange field.", "The finest k-mesh has 4,056 points. The directions' energies are summed on it by tetrahedra, which have no smearing but converge more slowly with the k-mesh. The density, the spin and orbital moments and the elements' shares have a Gaussian smearing of 0.1 eV. The PAW data and the cutoff, of 495 eV, are the defaults of the DFT code."]}, "run_times": {"this_property": ["r²SCAN single point (8 atoms, 507 k-points, spin-polarised): 38 s on 4 vCPUs (Intel Xeon).", "NumPy and SciPy, dipolar sum over the spin density: 5 s on 4 vCPUs (Intel Xeon).", "r²SCAN single point with force-theorem magnetic anisotropy, continued from the converged state (8 atoms, 507 k-points, 4,056-point k-mesh for the non-self-consistent bands, spin-polarised): 6.6 min on 4 vCPUs (Intel Xeon).", "Together these used 29 vCPU-minutes."]}}